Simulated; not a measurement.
{"formula": "Sr2RhTeO6", "space_group": "C2/m", "property": "altermagnetism and spin splitting", "method": {"name": "r²SCAN", "program": "dft", "known_error": "Its classing of a given order agreed with a second analysis for all 137 antiferromagnets in our tests, so it is as sure as the calculated order and structure."}, "notes": ["The values leave out spin–orbit coupling.", "The remaining notes are on the crystal's structure and ground state.", "The magnetic orders were compared without spin–orbit coupling, which is strong on Rh, and can change which is lowest.", "r²SCAN can choose the wrong magnetic order, or give one to a crystal that really has none."], "caution": "The crystal's structure or ground state is in some doubt; see the notes after the results.", "values": {"is_altermagnet": false, "largest_spin_moment_within_a_sphere_μB": 0.63}, "structure": {"cell": {"a": 10.849, "b": 5.404, "c": 4.955, "beta": 108.2}, "sites": [["Sr", "4i", 0.2284, 0, 0.7164], ["Rh", "2a", 0, 0, 0], ["Te", "2d", 0, 0.5, 0.5], ["O", "4i", 0.3293, 0, 0.2347], ["O", "8j", 0.0722, 0.25, 0.3024]], "relaxed_in": "r²SCAN", "starting_structure": "a calculated one from the Alexandria database"}, "ground_state": {"method": "r²SCAN", "program": "dft", "energy_above_hull_meV_per_atom": 87, "magnetic_order": "antiferromagnetic"}, "notes_on_the_results": {"notes": ["In the calculated order, spins are opposed in all of the Rh–Rh pairs at 4.95 Å and in all at 5.40 Å. The real crystal's pattern can be another.", "It isn't an altermagnet, since a translation takes one spin's atoms to the other's, which makes the two spins' bands the same at every k-point. None of the orders that were searched is one.", "The remaining notes are on the crystal's structure and ground state.", "Without a U, the gap in r²SCAN of a compound with moments on an open d shell can be several times too narrow."]}}